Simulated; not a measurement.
{"formula": "C12H11N3OS", "space_group": "P-1", "property": "band gap", "method": {"name": "HSE06, without phonons or spin–orbit coupling, but for the values that name the coupling", "program": "dft", "known_error": ""}, "notes": ["Coordinates of k are in the reciprocal axes of the conventional cell."], "structure": {"cell": {"a": 5.892, "b": 9.55, "c": 10.694, "alpha": 68.41, "beta": 84.29, "gamma": 88.67}, "sites": [["C", "2i", -0.0097, 0.4989, 0.1815], ["C", "2i", 0.0598, 0.4136, 0.7439], ["C", "2i", 0.2272, 0.8656, 0.5794], ["C", "2i", 0.2067, 0.5497, 0.1099], ["C", "2i", 0.2329, 0.7832, 0.4962], ["C", "2i", 0.2403, 0.9711, 0.8176], ["C", "2i", 0.2743, 0.665, 0.146], ["C", "2i", 0.401, 0.3147, 0.4347], ["C", "2i", 0.4084, 0.8577, 0.6563], ["C", "2i", 0.4044, 0.2314, 0.3518], ["C", "2i", 0.4181, 0.6919, 0.4894], ["C", "2i", 0.4777, 0.7543, 0.1094], ["H", "2i", 0.1112, 0.5931, 0.8196], ["H", "2i", 0.0847, 0.937, 0.5853], ["H", "2i", 0.0945, 0.792, 0.4341], ["H", "2i", 0.2031, 0.4098, 0.6744], ["H", "2i", 0.1721, 0.0851, 0.9469], ["H", "2i", 0.2548, 0.385, 0.4386], ["H", "2i", 0.2626, 0.2351, 0.2934], ["H", "2i", 0.3011, 0.5073, 0.0399], ["H", "2i", 0.3939, 0.2691, 0.9611], ["H", "2i", 0.4206, 0.6287, 0.4234], ["H", "2i", 0.4359, 0.0038, 0.2641], ["O", "2i", 0.1105, 0.6879, 0.236], ["N", "2i", 0.2873, 0.0734, 0.8722], ["N", "2i", 0.4136, 0.9447, 0.7375], ["N", "2i", 0.4908, 0.1465, 0.8383], ["S", "2i", 0.0185, 0.1139, 0.1432]], "relaxed_in": "r²SCAN+rVV10", "starting_structure": "a measured one from the Crystallography Open Database"}, "values": {"band_gap_eV": 2.76, "gap_type": "indirect", "valence_top_at": "zone-boundary point k = (0, 0, 0.5)", "conduction_bottom_at": "zone-boundary point k = (0.5, 0, 0)", "least_direct_gap_eV": 2.95, "least_direct_gap_at": "zone-boundary point k = (0.5, 0, 0)", "band_gap_with_spin_orbit_eV": 2.76}, "ground_state": {"method": "r²SCAN+rVV10", "program": "dft", "energy_above_hull_meV_per_atom": 274, "band_gap_eV": 2.08, "magnetic_order": "none"}, "notes_on_the_results": {"notes": ["Spin–orbit coupling doesn't change the gap in r²SCAN on this structure, and so is taken not to change HSE06's.", "The remaining notes are on the crystal's structure and ground state.", "Its volume ends 9% smaller than in the measured structure from which it began. The calculation leaves out thermal and zero-point expansion."]}, "run_times": {"this_property": ["HSE06 single point (56 atoms, 16 k-points): 53 s on 32 vCPUs (Intel Xeon).", "r²SCAN single point, 2 runs (56 atoms): 10 s (16 k-points) and 24 s (72 k-points) on 16 vCPUs (Intel Xeon).", "r²SCAN single point with band energies, 2 runs (56 atoms, 16 k-points): 11 s (bands at 82 k-points) and 24 s (bands at 29 k-points) on 16 vCPUs.", "r²SCAN+SOC single point with band energies (56 atoms, 16 k-points, with a search for the band edges over many further k-points): 37 s on 16 vCPUs (Intel Xeon).", "Together these used 57 vCPU-minutes.", "Of these, the runs added for a study of the band edges with spin–orbit coupling (methods run: r²SCAN, r²SCAN+SOC) used 28 vCPU-minutes.", "A calculation may also rest on runs that weren't added for it."]}}